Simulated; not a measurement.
{"formula": "V2PTe2", "space_group": "R-3m", "property": "electric field gradients and quadrupole couplings", "method": {"name": "r²SCAN+rVV10", "program": "dft", "known_error": "In our tests on 74 crystals, none a known magnet or with a U, 83 quadrupole couplings lay typically 10% from the measured ones, but small ones can be far off, and in four salts with nearly degenerate d orbitals Fe's Mössbauer splittings were mostly 1.6 to 3 times too large."}, "notes": ["The gradients are for atoms at rest. Vzz is the tensor's principal value of largest size. A coupling is the size of eQVzz/h, for the isotope's tabulated quadrupole moment Q (Stone, IAEA, INDC(NDS)-0833, 2021).", "Spin–orbit coupling is left out, which can move the gradients at and beside Te. In our tests it moved some heavy elements' by next to nothing, and Bi's in Bi₂Se₃ by over half.", "The gradients are those of the magnetic state, whose order, uneven filling of the orbitals or slight distortion can give a site a gradient or an asymmetry that the structure's symmetry forbids. Where it makes a site's atoms differ, the largest is given. An NQR line leaves out the hyperfine field of that order, which would split it.", "The remaining notes are on the crystal's structure and ground state.", "r²SCAN+rVV10 can give a metal moments that are too large, or that the real one lacks, and can choose the wrong order."], "caution": "Some of these results are doubtful; see the notes after them.", "structure": {"cell": {"a": 3.598, "c": 28.517}, "sites": [["V", "6c", 0, 0, 0.3753], ["P", "3a", 0, 0, 0], ["Te", "6c", 0, 0, 0.2286]], "relaxed_in": "r²SCAN+rVV10", "starting_structure": "a calculated one from the Alexandria database"}, "values": {"sites": {"V": {"Vzz_1e21_V_per_m2": 2.72, "asymmetry": 0.59, "Vzz_axis": "towards a neighbouring P", "isotope": "51V", "quadrupole_coupling_size_MHz": 3.43, "highest_NQR_line_MHz": 0.707}, "P": {"Vzz_1e21_V_per_m2": 1.41, "asymmetry": 0.57}, "Te": {"Vzz_1e21_V_per_m2": -21.1, "asymmetry": 0.17}}}, "ground_state": {"method": "r²SCAN+rVV10", "program": "dft", "energy_above_hull_meV_per_atom": 102, "magnetic_order": "antiferromagnetic", "kind_of_order_is_decided_in_this_method": false}, "notes_on_the_results": {"notes": ["By Löwdin's projections, V's d orbitals hold 3.97 electrons, and dxy + dx²−y² − (dxz + dyz)/2 − dz² is +0.19, with z along the axis of Vzz. These counts move charge from anions to cations, so they compare only between sites with like neighbours, and to about 0.03 electron. A positive imbalance makes Vzz more positive, but uneven p orbitals, which aren't counted, often outweigh it.", "At P and Te, a coarser mesh of k-points may change the gradient by up to a quarter, or by 0.04 × 10²¹ V/m² where it is small.", "The remaining notes are on the crystal's structure and ground state.", "The magnetic order is undecided, since the states that were compared may fill their orbitals differently.", "In its magnetic order, a distortion strains the crystal by up to 2.8%, which is averaged out in the structure that is given."]}, "run_times": {"this_property": ["r²SCAN+rVV10 single point with electric field gradients, 2 runs (10 atoms, spin-polarised): 58 s (968 k-points) and 1.7 min (1,848 k-points) on 16 vCPUs (AMD EPYC).", "r²SCAN+rVV10 single point (10 atoms, 512 k-points, spin-polarised): 45 s on 16 vCPUs (AMD EPYC).", "Together these used 54 vCPU-minutes."]}}